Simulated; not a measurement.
{"formula": "ZrO2", "space_group": "P4_2/nmc", "property": "point defect", "of": {"defect": "interstitial Fe"}, "method": {"name": "DD-RSH-CAM supercell at one k-point, with the atoms relaxed from where r²SCAN left them after a search in PBEsol, and corrected for its size, with r²SCAN's changes of energy in a larger supercell of 144 atoms", "program": "VASP 6.6.1, with our DFT code for the band gap and the permittivities, and pydefect 0.10.1 for the correction", "known_error": "Only four levels of V to Ni in semiconductors were checked, which were 0.5 eV from measured ones on average and up to 1.2; those tests had no larger supercell and no relaxation in the hybrid. This method failed a later check on impurities of many sorts, though it would have passed without the cases in Ge. It missed 6 of 24 measured levels, and we allowed at most a fifth. With each missed one put at a band edge, it was off by 19% of the gap on average, and a guess of mid-gap by 28%. That leaves out 82 more, which it hadn't settled or hadn't been run for. Of the 17 in hosts other than Ge it missed 3, and was off by 14%, against that guess's 25%."}, "notes": ["Charges from +4 to 0 were calculated, in a supercell of 60 atoms whose images lie 9.6 Å apart. There, at one mean-value k-point, away from Γ, VASP relaxed 27 defect structures with PBEsol, and then, with r²SCAN, the best at each charge that the defect held. A relaxation stops, often at its first step in the second functional, once it is predicted to gain under 4 meV more in the first or 8 meV in the second, and that gain is counted. One that runs out of steps may have up to 50 meV left. The size correction (after Kumagai and Oba) uses a static permittivity of 18 to 75 by axis.", "No charge more positive than +4 was calculated, though it may reach one, so a level may be missing. Only its likeliest places were calculated, so a lower one may have been missed. Only the nearest neighbours are listed, so longer bonds may be left out.", "The remaining notes are on the crystal's structure and ground state.", "The gap in r²SCAN is typically 20 to 30% too narrow, by our tests."], "caution": "Some of these results are doubtful; see the notes after them.", "values": {"host_band_gap_eV": 6.66, "stable_charges": null, "transition_levels": [{"charges": "+4/+3", "above_valence_band_eV": 2.19, "below_conduction_band_eV": 4.47}, {"charges": "+3/+1", "above_valence_band_eV": null, "below_conduction_band_eV": null}, {"charges": "+1/0", "above_valence_band_eV": 6.35, "below_conduction_band_eV": 0.31}]}, "structure": {"origin_choice": 2, "cell": {"a": 3.601, "c": 5.228}, "sites": [["Zr", "2a", 0.75, 0.25, 0.75], ["O", "4d", 0.25, 0.25, 0.0532]], "relaxed_in": "r²SCAN", "starting_structure": "a calculated one from the Materials Project"}, "ground_state": {"method": "r²SCAN", "program": "our DFT code", "energy_above_hull_meV_per_atom": 27, "magnetic_order": "none"}, "notes_on_the_results": {"notes": ["VASP then relaxed the perfect cell and five of the defect's structures in DD-RSH-CAM, on the same lattice. The perfect cell's atoms moved by up to 0.02 Å, which gained 0.04 eV, and the defect's structures were given the same moves beforehand. The valence-band top is the perfect cell's highest level, moved by r²SCAN's step from its k-point to the true top. The gap of 6.66 eV is DD-RSH-CAM's by our DFT code on r²SCAN's structure, plus the 0.04 eV by which relaxing widened it at the cell's k-point. DD-RSH-CAM's share of exact exchange falls from 100% at short range to 20% at long range, which is the inverse of the crystal's electronic permittivity, and is half way between at 0.3 Å. Where a band edge is made of d levels whose shell isn't full, DD-RSH-CAM's gap can be far too wide: by 1 to 3 eV in the monoxides from MnO to NiO (Liu et al., 2020, J. Phys.: Condens. Matter 32, 015502). In our tests it is 0.7 eV too wide in TiO₂, whose shell is empty, and in LiCoO₂, whose cobalt has no moment, it is 6.5 eV where HSE06 gives 4.2.", "At a charge of +2 it was run only without spin, between two states that have spin. So a lower state there may have been missed, and the level that skips it isn't settled.", "With r²SCAN, VASP also relaxed the states that are stable or nearly so in a larger supercell, of 144 atoms whose images lie 12.7 Å apart, and corrected them likewise. That changed their energies by −0.49 eV at +4, −0.20 eV at +3, −0.12 eV at +2, 0.00 eV at +1 and +0.01 eV at 0. DD-RSH-CAM wasn't run in that cell, and its energies at those charges are given the same changes. A still larger cell might move a level by up to as much again, either way.", "As the Fermi level rises through the gap, the defect's charge seems to go from +4 to +3, then +1, then 0. (+4/+3) lies 2.19 eV above the valence-band top and 4.47 eV below the conduction-band bottom. (+3/+1) isn't settled, and came out 3.12 eV above the valence-band top and 3.54 eV below the conduction-band bottom. It takes more than one electron at once, but there the charge +2 lies 0.09 eV higher, so near that a negative U isn't shown. (+1/0) lies 6.35 eV above the valence-band top and 0.31 eV below the conduction-band bottom. No negative state was found to be stable in the gap.", "Counting from the valence-band top, the study from r²SCAN's energies, in HSE06's gap of 5.7 eV, has (+4/+3) at 2.13 eV; (+3/+2) at 2.61 eV; (+2/+1) at 2.98 eV; (+1/0) at 4.83 eV. That puts (+4/+3) 3.58 eV, (+3/+2) 3.10 eV, (+2/+1) 2.73 eV and (+1/0) 0.88 eV below HSE06's conduction-band bottom.", "At a charge of +1, with three unpaired electrons and 86% of the atoms' spin on one Fe, it has 8 O at 2.11 to 2.39 Å. At a charge of +3, with one unpaired electron and 92% of the atoms' spin on one Fe, it has 6 O at 1.88 to 1.96 Å. At a charge of 0, with two unpaired electrons and 70% of the atoms' spin on one Fe, it has 6 O at 2.09 to 2.21 Å and 1 Zr at 2.47 Å. At a charge of +4, with two unpaired electrons and 86% of the atoms' spin on one Fe, it has 6 O at 1.79 to 1.93 Å.", "The defect's own relaxation in DD-RSH-CAM gained 0.08 eV at +4, 0.11 eV at +3, 0.07 eV at +2, 0.04 eV at +1 and 0.09 eV at 0.", "The following capture's numbers are only for information, and aren't settled, since one of its two states isn't counted as stable. At a charge of +3 the defect can capture an electron from the conduction-band bottom, which frees 3.44 eV. The atoms then move, by 1.7 amu^½ Å in mass-weighted distance, and give 1.08 eV to phonons, so the emission peaks at 2.36 eV. Of that relaxation, 0.42 eV is the correction for the cell's size, mostly for the ions' polarisation beyond it. The motion and its forces are only those within the cell. By the forces that set off that motion, the phonons' mean energy is 72 meV, and so the Huang–Rhys factor is 15. That makes the band 0.66 eV wide at half its height in the cold, and 0.70 eV at 300 K. The two states' parabolas cross 1.3 eV up, which is the classical barrier to capture without light. Any error in DD-RSH-CAM's gap passes into these energies. This capture is at the level (+3/+2), 3.21 eV above the valence-band top and 3.44 eV below the conduction-band bottom. That isn't among the levels above, since the state at a charge of +2 misses being stable by 0.09 eV where it comes nearest. In that state, it has 6 O at 1.97 to 2.00 Å.", "Where Fe has a partly filled d or f shell, its levels are less sure, since its starting structures and spins come from semilocal functionals, and a hybrid too can misplace such a shell. No run was made at a negative charge, since the search stops where PBEsol shows no level of the defect's own for more electrons, so such a state isn't ruled out.", "In r²SCAN another spin lay about as low at a charge of +2. The hybrid may not have been run with that spin, so such a charge may be more stable than it seems here.", "The functionals r²SCAN and HSE06 agree that this defect can turn positive (a donor level), and that it is stable at a charge of +4, +3, +2, +1 and 0. A level counts here however deep it is, and needn't dope the crystal. Further charges may be stable in each. The defect has no settled list of charges in DD-RSH-CAM. Of the levels that can be compared, (+1/0) differs most: r²SCAN, HSE06 and DD-RSH-CAM put it 85%, 91% and 95% of the way up their gaps, and differ by 10% of the gap. Levels that aren't settled in DD-RSH-CAM are left out of this comparison, and the functionals may differ more on those. These results aren't independent: each hybrid starts from r²SCAN's structures and spins and tries no other charge, and r²SCAN takes HSE06's band edges.", "Across a series of dopants between the atoms in this crystal, r²SCAN, HSE06 and DD-RSH-CAM mostly agree on the trend of the levels that all three give as values. Among 11 dopants, 33 pairs of those levels have the same charges and lie at least 5% of the gap apart in some functional, and all three put 28 of these pairs in the same order. That leaves out any level that one of them doesn't settle, on which they may agree less. On whether a dopant can turn positive, negative, both or neither anywhere in the gap, they agree for 10 of the 11 whose stable charges all three give.", "The remaining notes are on the crystal's structure and ground state.", "The crystal lies 27 meV per atom above another structure of this formula, a measured one (COD 2300296) in space group P2_1/c."]}, "run_times": {"this_property": ["Our DFT code, r²SCAN DFPT permittivity and Born charges with their ground state (6 atoms, 150 k-points, further k-points of its own for the field's response): 7 s on 4 vCPUs (AMD EPYC).", "Our DFT code, RPA@r²SCAN dielectric matrix at one q-point with its ground state (6 atoms, 8 k-points, 609 empty bands, 150 eV screening cutoff): 5 s on 4 vCPUs (AMD EPYC).", "Our DFT code, DD-RSH-CAM single point (6 atoms, 72 k-points): 10 s on 16 vCPUs (AMD EPYC).", "Our DFT code, DD-RSH-CAM's screened stand-in single point with band energies (6 atoms, 72 k-points, bands at 4 k-points): 15 s on 16 vCPUs (AMD EPYC).", "Our DFT code, r²SCAN single point (6 atoms, 150 k-points): 6 s on 4 vCPUs (Intel Xeon).", "Our DFT code, HSE06 single point with band energies (6 atoms, 72 k-points, bands at 4 k-points): 11 s on 16 vCPUs (AMD EPYC).", "Our DFT code, r²SCAN single point with band energies (6 atoms, 256 k-points, bands at 4 k-points): 9 s on 4 vCPUs (Intel Xeon).", "Our DFT code, r²SCAN DFPT Γ-point phonons, permittivity and Born charges with their ground state (6 atoms, 150 k-points, further k-points of its own for the field's response): 19 s on 4 vCPUs (AMD EPYC).", "pydefect, finite-size charge corrections, 41 runs: 2 to 4 s each on 4 vCPUs, summing to 1.7 min.", "Its runs, timed or not, include those on the perfect crystal, and the semilocal search for the defect's structures."]}}